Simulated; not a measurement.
{"formula": "K3In(AsO4)2", "space_group": "C2/m", "property": "spin–orbit splittings at the band edges", "method": {"name": "r²SCAN with spin–orbit coupling", "program": "dft", "known_error": "In our tests on 11 semiconductors with no atom heavier than tellurium, r²SCAN's split-off energies were typically 5% under the measured ones (in Carrier and Wei, arXiv:cond-mat/0403409), while its gaps are usually too narrow, and its spin splittings have had only one test against measurement (Sakano et al., arXiv:1205.3005)."}, "notes": ["The bands, and so the gap, were made self-consistent with spin–orbit coupling, with no atom moved.", "The crystal has an inversion, which with time reversal keeps every level twofold, so no band's spins are split.", "Coordinates of k are in the reciprocal axes of the conventional cell.", "The remaining notes are on the crystal's structure and ground state.", "The gap in r²SCAN is typically 20 to 30% too narrow, by our tests."], "values": {"r²SCAN_gap_without_the_coupling_eV": 3.5, "r²SCAN_gap_with_the_coupling_eV": 3.5, "valence_top_at": "zone-boundary point k = (1, 0, 0)", "conduction_bottom_at": "Γ", "valence_spin_splitting_meV": 0, "valence_spin_splitting_coefficient_α_eV_Å": 0, "conduction_spin_splitting_meV": 0, "conduction_spin_splitting_coefficient_α_eV_Å": 0}, "structure": {"cell": {"a": 9.386, "b": 5.705, "c": 7.985, "beta": 89.91}, "sites": [["K", "2a", 0, 0, 0], ["K", "4i", 0.3041, 0, 0.7822], ["In", "2c", 0, 0, 0.5], ["As", "4i", 0.3475, 0, 0.2974], ["O", "4i", 0.227, 0, 0.4535], ["O", "4i", 0.269, 0, 0.1104], ["O", "8j", 0.0441, 0.2589, 0.6931]], "relaxed_in": "r²SCAN", "starting_structure": "a calculated one, made by putting other elements into a structure from the Materials Project or the Crystallography Open Database and relaxing it with the learned potential PET-OMat"}, "ground_state": {"method": "r²SCAN", "program": "dft", "energy_above_hull_meV_per_atom": 0, "magnetic_order": "none"}, "notes_on_the_results": {"notes": ["Without the coupling, neither edge is a threefold level that lies clear of the other bands, so no split-off energy is given."]}, "run_times": {"this_property": ["r²SCAN+SOC single point with band energies (14 atoms, 48 k-points, with a search for the band edges over many further k-points): 15 s on 16 vCPUs (Intel Xeon)."]}}